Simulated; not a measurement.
{"formula": "CaAu2Al2", "space_group": "I4/mmm", "property": "orbital make-up of the electronic states", "method": {"name": "r²SCAN, with Löwdin's projections of the states", "program": "our DFT code", "known_error": "In our tests on 61 crystals, our DFT code and VASP agreed within 0.05 eV on a centre and 1 point on a share nine times in ten, but another choice of orbitals often changes a share by 10 to 60% of itself, and typically moves a centre by 0.1 eV, or by 0.3 for an early metal's d and 0.7 for a metal's p."}, "notes": ["Our DFT code projects the states on free atoms' orbitals, made orthogonal by Löwdin's method, and our own script averages over energy, so counts and shares are approximate.", "A shell's centre is the mean energy of the middle 80% of its filled states, over all its element's atoms, and its marks are the means around their 10% and 90% points. Its count includes its share of the bonds, so a formally empty shell has one too.", "Energies are from the Fermi level, and states are counted down to −12 eV, or −17 for Al 3p. A shell may have gaps between its marks, so its centre is a mean and needn't be a level. Weight in a distant band can pull a mark far out, and the centre too.", "Densities of states are of both spins, and are converged to about 5%, except beside narrow peaks and in dips. Those at the Fermi level are averaged over about 0.1 eV, so beside a steep edge they take in its tail.", "The rest of the states lies in shells that aren't named, such as most elements' outer s, or in no orbital, as between the atoms. Most metals' empty p shells aren't projected on, so their neighbours' counts and shares take in part of that weight.", "The empty d shell of Ca is projected on for the shares, and not for the counts.", "The d shell of Ca is wide enough to take in part of the neighbours' states, so its weight at the Fermi level can be too high.", "These states are calculated without spin–orbit coupling, which would split Au 5d."], "values": {"filled_shells": {"Au 5d": {"electrons_per_atom": 9.6, "centre_eV": -5.52, "lower_mark_eV": -6.5, "upper_mark_eV": -4.2}, "Al 3p": {"electrons_per_atom": 2.5, "centre_eV": -3.61, "lower_mark_eV": -7.6, "upper_mark_eV": -0.4}}, "states_at_the_fermi_level_per_eV_per_atom": 0.46, "mean_states_per_eV_per_atom_in_ranges_from_the_fermi_level": {"−1.5 to 0 eV": 0.4, "−0.3 to 0 eV": 0.46, "0 to 0.3 eV": 0.46, "0 to 1.5 eV": 0.35}, "shares_at_the_fermi_level_percent": {"Al 3p": 47, "Ca 3d": 19, "Au 5d": 10, "the rest": 23}, "states_at_the_fermi_level_per_eV_per_atom_of_its_element": {"Ca 3d": 0.44, "Au 5d": 0.12, "Al 3p": 0.54}}, "structure": {"cell": {"a": 4.209, "c": 11.431}, "sites": [["Ca", "2a", 0, 0, 0], ["Au", "4e", 0, 0, 0.3787], ["Al", "4d", 0, 0.5, 0.25]], "relaxed_in": "r²SCAN", "starting_structure": "a calculated one from the Open Quantum Materials Database"}, "ground_state": {"method": "r²SCAN", "program": "our DFT code", "energy_above_hull_meV_per_atom": 0, "magnetic_order": "none"}, "notes_on_the_results": {"notes": ["Within 1.5 eV of the Fermi level the density of states, per eV and atom and averaged over about 0.1 eV, is highest (0.47) at −0.45 eV. It stays above half of that from −2.88 to +1.38 eV, which reaches beyond those 1.5 eV. Within 1.5 eV of the Fermi level it is lowest (0.23) at the upper end of that range."]}, "run_times": {"this_property": ["Our DFT code, r²SCAN single point with density of states, 2 runs (5 atoms, 9×9×9 k-mesh, 17×17×17 k-mesh for the density of states): 50 s each on 4 vCPUs (Intel Xeon).", "Of these, the runs added for the analysis of the shells (methods run: r²SCAN) used 3.3 vCPU-minutes.", "Of these, the runs added for the analysis of the Fermi level (methods run: r²SCAN) used 3.3 vCPU-minutes.", "A calculation may also rest on runs that weren't added for it."]}}